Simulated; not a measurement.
{"formula": "Pd3PtIn4", "space_group": "R-3m", "property": "electric field gradients and quadrupole couplings", "method": {"name": "r²SCAN", "program": "our DFT code", "known_error": "In our tests on 74 crystals, 83 quadrupole couplings of various elements lay typically 10% from the measured ones, and within 25% four times in five, though small ones can be far off."}, "notes": ["The gradients are for atoms at rest. Vzz is the tensor's principal value of largest size. A coupling is the size of eQVzz/h, for the isotope's tabulated quadrupole moment Q (Stone, IAEA, INDC(NDS)-0833, 2021). A site's number counts its element's sites in the structure's order. The gradients are calculated with harder PAW data than usual, which can change the gradients at elements other than Pt by about a tenth.", "Spin–orbit coupling is left out, which can move the gradients at and beside Pt and In. In our tests it moved some heavy elements' by next to nothing, and Bi's in Bi₂Se₃ by over half.", "The gradient at Pt is what is left of large parts that cancel. In our repeats of gradients over 0.3 × 10²¹ V/m² that passed our other checks, our DFT code's and VASP's sizes differed by over a quarter at 3 of 36 sites of Pd and 12 of 55 of Pt."], "caution": "Some of these results are doubtful; see the notes after them.", "values": {"sites": {"Pd1": {"Vzz_1e21_V_per_m2": null}, "Pd2": {"Vzz_1e21_V_per_m2": null}, "In1": {"Vzz_1e21_V_per_m2": 1.93, "asymmetry": 0.0, "isotope": "115In", "quadrupole_coupling_size_MHz": 36.0, "highest_NQR_line_MHz": 5.99}, "In2": {"Vzz_1e21_V_per_m2": -1.48, "asymmetry": 0.0, "isotope": "115In", "quadrupole_coupling_size_MHz": 27.6, "highest_NQR_line_MHz": 4.6}}}, "structure": {"cell": {"a": 4.621, "c": 22.713}, "sites": [["Pd", "3a", 0, 0, 0], ["Pd", "6c", 0, 0, 0.2527], ["Pt", "3b", 0, 0, 0.5], ["In", "6c", 0, 0, 0.1254], ["In", "6c", 0, 0, 0.3755]], "relaxed_in": "r²SCAN", "starting_structure": "a calculated one from the Alexandria database"}, "ground_state": {"method": "r²SCAN", "program": "our DFT code", "energy_above_hull_meV_per_atom": 42, "magnetic_order": "none"}, "notes_on_the_results": {"notes": ["In 10²¹ V/m², Vzz comes out as +0.19 (asymmetry 0.00) at Pd1 and under 0.005 in size at Pd2. That isn't given as a value, since it changes much with the k-points.", "At Pt, a coarser mesh of k-points changes the gradient by 22%.", "By Löwdin's projections, Pt's d orbitals hold 9.16 electrons, and dxy + dx²−y² − (dxz + dyz)/2 − dz² is −0.01, with z along the axis of Vzz. These counts move charge from anions to cations, so they compare only between sites with like neighbours, and to about 0.03 electron. A positive imbalance makes Vzz more positive, but uneven p orbitals, which aren't counted, often outweigh it.", "At In1 and In2, a coarser mesh of k-points may change the gradient by up to a quarter, or by 0.04 × 10²¹ V/m² where it is small.", "The remaining notes are on the crystal's structure and ground state.", "Another structure of this formula, one from OQMD in space group R3, lies 17 meV per atom below the crystal."]}, "run_times": {"this_property": ["Our DFT code, r²SCAN single point with electric field gradients (8 atoms, 2,916 k-points, 800 eV cutoff): 47 s on 16 vCPUs (Intel Xeon).", "Our DFT code, r²SCAN single point with electric field gradients (8 atoms, 1,372 k-points, 800 eV cutoff): 96 s on 4 vCPUs (Intel Xeon).", "Our DFT code, r²SCAN single point (8 atoms, 784 k-points): 48 s on 4 vCPUs (Intel Xeon).", "Together these used 22 vCPU-minutes."]}}